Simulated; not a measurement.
{"formula": "AgZr2F11", "space_group": "Ibam", "property": "band gap", "method": {"name": "HSE06, without phonons or spin–orbit coupling, but for the values that name the coupling", "program": "dft", "known_error": "In our one test on a compound with trivalent Cu, Ag or Au, the mixed-valent AgO, HSE06's gap was a few tenths of an eV narrower than the measured one, though it often overstates other metals' gaps between d levels."}, "notes": ["If this gap lies between the filled and the empty d levels of Ag, excitations within that shell can absorb light far below it.", "HSE06's band edges were sought on its k-mesh, at points where the ground state's bands lie at or near their edges, and where its own levels pointed to a narrower gap. So a place that symmetry doesn't fix is usually taken from those bands, and is only rough.", "Coordinates of k are in the reciprocal axes of the conventional cell."], "structure": {"cell": {"a": 7.825, "b": 10.237, "c": 10.369}, "sites": [["Ag", "4a", 0, 0, 0.25], ["Zr", "8j", 0.0785, 0.3065, 0], ["F", "4d", 0.5, 0, 0], ["F", "8j", 0.1864, 0.7004, 0], ["F", "16k", 0.0142, 0.1331, 0.1204], ["F", "16k", 0.1748, 0.3681, 0.1593]], "relaxed_in": "r²SCAN", "starting_structure": "a calculated one from the Alexandria database"}, "values": {"band_gap_eV": 2.81, "gap_type": "indirect, but nearly direct", "valence_top_at": "Γ", "conduction_bottom_at": "near k = (0.11, 0.33, 0)", "least_direct_gap_eV": 2.82, "least_direct_gap_at": "Γ", "band_gap_with_spin_orbit_eV": 2.81}, "ground_state": {"method": "r²SCAN", "program": "dft", "energy_above_hull_meV_per_atom": 100, "band_gap_eV": 1.37, "magnetic_order": "none"}, "notes_on_the_results": {"notes": ["At their nearest, the two edges' k-points lie 0.22 Å⁻¹ apart.", "Spin–orbit coupling doesn't change the gap in r²SCAN on this structure, and so is taken not to change HSE06's.", "In hindsight, the test on AgO probably shows no error of HSE06's."]}, "run_times": {"this_property": ["HSE06 single point with band energies (28 atoms, 45 k-points, bands at 6 k-points): 74 s on 16 vCPUs (Intel Xeon).", "r²SCAN+SOC single point with band energies (28 atoms, 3×3×3 k-mesh, with a search for the band edges over many further k-points): 16 s on 16 vCPUs (AMD EPYC).", "Together these used 24 vCPU-minutes.", "Of these, the runs added for a study of the band edges with spin–orbit coupling (methods run: r²SCAN+SOC) used 4.3 vCPU-minutes.", "A calculation may also rest on runs that weren't added for it."]}}